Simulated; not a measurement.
{"molecule": "Cr(CO)5(CNMe)", "what": "The cross section and rate for the ionisation of pentacarbonyl(methyl isocyanide)chromium by electrons, with its polarisability, in the gas", "formula": "C7H3CrNO5", "ligands": {"CO": "carbonyl", "CNMe": "methyl isocyanide"}, "about": "Each species is calculated as one molecule in vacuum, in its lowest form found. Molecules are chosen to fill series, and some have never been made.", "series": ["The ions of M(CO)5(CNMe), in the gas", "The ions of Cr(CO)5L (L neutral), in the gas"], "method": {"structure": "The lowest form found of the neutral, a singlet, from starts that the learned potential OrbMol-v2 proposed. It was relaxed in ωB97X-D3(BJ), in PySCF.", "cross_section": "The binary-encounter-Bethe (BEB) model of Kim and Rudd (Phys. Rev. A 50, 3954), a formula with no fitted constant, on the binding and kinetic energies of Hartree–Fock orbitals from PySCF 2.15.1. Those are in def2-TZVP. The level with the largest share (99%) of the orbital that ωB97X-D3(BJ)'s ion lacks is moved to ωB97M-V's vertical ionisation energy, as is any that lies above that, and the others keep Hartree–Fock's energies, which are often too deep. The rates depend strongly on those levels, so they're rougher than the peak. It's the total over all the ions that a collision gives, but leaves out excitation followed by autoionisation. Orbitals of like energies are listed together. Atoms beyond Ne have that basis uncontracted, and SBKJC core potentials, after Huo and Kim (Chem. Phys. Lett. 319, 576). Ionisation from those cores is left out.", "on_G₀W₀'s_levels": "The same sum, on ωB97X-D3(BJ)'s orbitals in that basis, with their binding energies from PySCF's G₀W₀ (density-fitted, by analytic continuation), and with no level moved. Each estimates a band of the photoelectron spectrum, without spin–orbit coupling, though beyond about 20 eV a real band often breaks up into satellites. Levels that DFT puts deeper than 40 eV only keep DFT's energies, and are marked so. A level's make-up is Löwdin's, in the free atoms' orbitals.", "dipole_and_polarisability": "ωB97M-V without its VV10 term, in PySCF, with all electrons in x2c-TZVPPall and diffuse functions. The polarisability is the electronic part alone, from the dipole in small static fields."}, "checks_against_measurements": ["On 1 measured peak cross section of a transition metal's compound, BEB on Hartree–Fock's levels is off by 0.30 Å² (2.0%), but that is too few to judge. BEB on G₀W₀'s levels is off by 9.7%.", "The rates, and the cross sections away from the peak, aren't checked.", "On 23 measured first photoelectron bands of transition metals' compounds (mostly closed shells), G₀W₀ is off by a mean of 0.25 eV (2.6%) and at most 0.7 eV, which passes the limit of 5% that was set beforehand. Their deeper levels aren't checked.", "On 16 measured polarisabilities (of hydrides, halides, three metallocenes and OsO4), ωB97M-V is off by a mean of 0.31 Å³ (3.6%), which passes the limit of 6% that was set beforehand, as do its trends. It had no case like this one, so this counts as unchecked."], "doubts": ["Some of these results are doubtful; see the notes after them."], "vertical_ionisation_energy_eV": {"ωB97M-V": 7.37, "PBE0-D3(BJ)": 7.66, "r²SCAN-D4": 7.86, "B2GP-PLYP-D3(BJ)": 8.49}, "Hartree–Fock_orbitals_[binding_eV,kinetic_eV,electrons]": [[8.7, 87.2, 2], [8.8, 92.9, 4, "moved to the ionisation energy"], [13.9, 40.0, 4], [15.2, 50.3, 2], [15.9, 53.4, 6], [16.2, 55.0, 2], [16.8, 54.4, 8], [17.4, 49.8, 12], [18.1, 29.7, 4], [19.2, 53.2, 2], [20.8, 44.6, 2], [21.4, 70.2, 8], [22.7, 52.7, 2], [28.6, 43.8, 2], [35.5, 58.4, 2], [40.6, 77.4, 10], [60.8, 83.2, 6], [95.8, 45.9, 2], [308.9, 436.2, 14], [425.2, 601.7, 2], [561.6, 794.4, 10]], "BEB_cross_section_Å²": {"8 eV": 0.149, "10 eV": 0.764, "12 eV": 1.4, "15 eV": 2.32, "20 eV": 5.42, "30 eV": 12.4, "50 eV": 19.4, "70 eV": 21.8, "100 eV": 22.4, "200 eV": 19.3, "500 eV": 12.1, "1000 eV": 7.58}, "its_peak": {"eV": 94, "Å²": 22.5}, "BEB_rate_coefficient_for_Maxwellian_electrons_m³_per_s": {"kT = 2 eV": {"value": 8e-16, "with_the_methods'_highest_and_lowest_ionisation_energies": [4.7e-16, 8e-16]}, "kT = 3 eV": {"value": 4.4e-15, "with_the_methods'_highest_and_lowest_ionisation_energies": [3.1e-15, 4.4e-15]}, "kT = 5 eV": {"value": 2.4e-14, "with_the_methods'_highest_and_lowest_ionisation_energies": [2e-14, 2.4e-14]}, "kT = 10 eV": {"value": 1.3e-13, "with_the_methods'_highest_and_lowest_ionisation_energies": [1.2e-13, 1.3e-13]}}, "on_G₀W₀'s_levels": {"G₀W₀_levels_[binding_eV,kinetic_eV,electrons,make-up]": [[7.4, 92.9, 4, "65% Cr 3d"], [7.6, 91.4, 2, "64% Cr 3d, 24% O 2p"], [12.9, 43.4, 4, "36% N 2p, 35% C 2p"], [13.1, 52.4, 2, "36% C 2s, 34% C 2p"], [13.7, 51.8, 4, "31% O 2p, 31% C 2p"], [14.0, 61.5, 4, "32% Cr 3d, 28% C 2s"], [15.1, 55.7, 8, "71% O 2p, 27% C 2p"], [15.6, 50.9, 12, "58% O 2p, 35% C 2p"], [16.4, 57.1, 2, "49% O 2p, 22% C 2p"], [16.8, 30.4, 4, "50% C 2p, 23% N 2p"], [18.3, 70.5, 8, "55% O 2p, 20% O 2s"], [18.9, 45.3, 2, "32% C 2p, 21% N 2p"], [19.2, 49.6, 2, "31% C 2s, 24% C 2p"], [25.4, 45.6, 2, "40% C 2s, 37% N 2p"], [30.2, 59.0, 2, "49% N 2s, 25% C 2s"], [34.2, 78.5, 10, "58% O 2s"], [52.5, 82.8, 6, "98% Cr 3p", "DFT's"], [82.5, 45.5, 2, "94% Cr 3s", "DFT's"], [282.5, 435.4, 14, "99% C 1s", "DFT's"], [393.9, 601.1, 2, "99% N 1s", "DFT's"], [524.9, 793.7, 10, "100% O 1s", "DFT's"]], "BEB_cross_section_Å²": {"8 eV": 0.175, "10 eV": 0.906, "12 eV": 1.58, "15 eV": 2.96, "20 eV": 7.77, "30 eV": 15.9, "50 eV": 23.5, "70 eV": 26.0, "100 eV": 26.4, "200 eV": 22.4, "500 eV": 13.9, "1000 eV": 8.61}, "its_peak": {"eV": 89, "Å²": 26.5}, "BEB_rate_coefficient_for_Maxwellian_electrons_m³_per_s": {"kT = 2 eV": 9.8e-16, "kT = 3 eV": 5.6e-15, "kT = 5 eV": 3.1e-14, "kT = 10 eV": 1.6e-13}, "agreement": "Its first level, at 7.42 eV, is 1% above ωB97M-V's vertical ionisation energy. Its peak is 18% above that on Hartree–Fock's levels, and its rate at kT = 3 eV is 28% above theirs."}, "in_ωB97M-V": {"dipole_moment_D": 5.99, "mean_polarisability_Å³": 21.8}, "atoms_in_ωB97X-D3(BJ)_Å": "Cr 0.000 0.000 0.000; C -1.729 -0.212 0.765; O -2.769 -0.341 1.223; C -0.766 0.607 -1.613; O -1.229 0.977 -2.593; C -0.058 -1.796 -0.624; O -0.092 -2.876 -0.998; C 1.743 0.200 -0.735; O 2.790 0.322 -1.177; C 0.072 1.784 0.656; O 0.116 2.856 1.052; C 0.806 -0.634 1.692; N 1.278 -1.008 2.686; C 1.857 -1.463 3.900; H 2.902 -1.128 3.961; H 1.296 -1.057 4.753; H 1.827 -2.562 3.936", "notes_on_the_results": {"doubts": ["The double hybrid lies 0.63 eV outside the other functionals' range for the vertical ionisation energy. Either side may be wrong, as where one determinant describes a species badly."]}, "run_times": ["ωB97X-D3(BJ) relaxations of a neutral species, with its vibrations, and its single points in four functionals and with spin–orbit coupling, and its ions at that structure, its Hartree–Fock orbitals and its dipole in small fields, in PySCF (17 atoms): 1,297 s on 16 vCPUs (AMD EPYC).", "ωB97X-D3(BJ) single points of a neutral and its cation, with the neutral's Hartree–Fock orbitals and G0W0 levels, in PySCF (17 atoms): 254 s on 16 vCPUs (AMD EPYC)."]}